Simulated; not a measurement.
{"material": "TiN(001) on LiNbO₃(11−20) (lithium niobate structure)", "family": "metal films on oxides and halides", "design": {"metal": "TiN(001)", "substrate": "LiNbO3(11-20)"}, "interface": "TiN(001) on LiNbO₃(11−20) (lithium niobate structure)", "metal_structure": "rock salt", "model": "A clean film on a clean face, at 0 K. It is strained to a common cell with at least six of its atoms to a layer, and never to a smaller one or a multiple of that, even where the two lattices match, so it usually meets the face at many different sites. The work of adhesion is the work to part them, or twice the metal's surface energy if that is less. The contact angle follows from it by the Young–Dupré equation.", "method": "r²SCAN+rVV10 with PAW at 450 eV, in the DFT code. The learned potential PET-MAD searched for the face's reconstruction and the film's placing, and DFT relaxed the lowest that it found, with the ceramic's lower half held and the film's outer layers rigid. There is no dipole correction. Each material's crystal and surface energy, and an insulator's band edges, were calculated once beforehand, and aren't among this design's timed runs.", "check_against_measurements": {"summary": "The work of adhesion was compared with published wetting, mostly read at second hand (Harding 1970, Ogino 1973, Li 1992, Gladkikh 2015, and others). Nearly all is of liquid drops, whose works were divided by 0.78, the median ratio of the liquids' measured tensions to the calculated surface energies. On 46 pairs, changes were 0.73 J/m² off, against 0.84 for predicting none, but changes of substrate alone were no better than predicting none, and Fe, Co and Ni on silica came out about 1 J/m² too low. So the least change is supported only for a change of metal. A single contact angle, fitted to all pairs, does better, at 0.60. Pairs that reacted in the laboratory were left out, though some are allowed here, such as Ti on MgO. The angle was not scored, and the height and the barrier are unchecked. Three pairs that were found later, on Y₂O₃ and BaTiO₃, were missed by 0.4 to 0.6 J/m², and leave those figures nearly as they are. Only 16 of the listed crystals were compared, so the rest are unchecked, as are films of Sb, Bi and compounds.", "properties": {"work of adhesion": {"bar": "missed, with an error in a change of 0.73 J/m² where at most 0.45 was allowed, and 73% of signs right where 80% were needed", "least_change_taken_as_resolved": "0.8 J/m²"}}, "failed": {"a work of adhesion's change between two substrates": "an error in a change of 0.68 J/m², against a bar of 0.45 and 0.60 for predicting no change"}}, "warnings": ["A barrier below about 1 eV may be no barrier at all, since r²SCAN's Fermi level stops near its own conduction edge, which lies up to 0.8 eV below HSE06's.", "There is no Hubbard U, and no spin unless the metal is a magnet, so electrons that pass to the oxide's cations are poorly described.", "The film is perfectly ordered, and none of its elements is let gather at a face. Its contact angle is only formal."], "work_of_adhesion_J_per_m2": 1.67, "work_to_part_J_per_m2": 1.67, "work_to_part_before_sides_relax_J_per_m2": 3.18, "work_to_part_by_PET_MAD_J_per_m2": 1.23, "given_back_as_sides_relax_J_per_m2": {"film": 0.32, "ceramic": 1.19}, "contact_angle_degrees": 94, "metal_surface_energy_J_per_m2": 1.78, "ceramic_surface_energy_mean_of_both_faces_J_per_m2": 1.41, "first_layer_above_highest_ceramic_atom_angstrom": 1.92, "first_layer_to_nearest_ceramic_atom": {"N–O": {"least_angstrom": 2.68, "mean_angstrom": 2.83, "film_atoms": 9, "film_atoms_near_the_least": 9, "near_means_within_angstrom": 0.35}, "N–Li": {"least_angstrom": 2.51, "mean_angstrom": 3.32, "film_atoms": 9, "film_atoms_near_the_least": 3, "near_means_within_angstrom": 0.35}, "N–Nb": {"least_angstrom": 2.17, "mean_angstrom": 3.3, "film_atoms": 9, "film_atoms_near_the_least": 2, "near_means_within_angstrom": 0.35}, "Ti–O": {"least_angstrom": 1.89, "mean_angstrom": 2.32, "film_atoms": 9, "film_atoms_near_the_least": 7, "near_means_within_angstrom": 0.35}, "Ti–Li": {"least_angstrom": 3.12, "mean_angstrom": 3.29, "film_atoms": 9, "film_atoms_near_the_least": 9, "near_means_within_angstrom": 0.35}, "Ti–Nb": {"least_angstrom": 2.94, "mean_angstrom": 3.2, "film_atoms": 9, "film_atoms_near_the_least": 6, "near_means_within_angstrom": 0.35}}, "in_the_top_angstrom_of_a_cell_of_the_bare_face": "3 O, 2 Li and 2 Nb", "area_angstrom2": 81.8, "film_principal_strains": [0.0298, -0.0117], "angle_as_laid_between_film_shortest_in_plane_bond_and_face_shortest_repeat_degrees": 11.2, "k_mesh": [3, 3, 1], "electron_barrier_with_HSE06_edges_eV": 0.86, "ceramic_HSE06_gap_on_its_mesh_eV": 5.07, "barrier_range_over_the_middle_atoms_eV": 1.53, "barrier_definition": "The bulk's HSE06 conduction edge, lined up on the electrostatic potential at the slab's middle atoms, less the slab's r²SCAN+rVV10 Fermi level. The range is the span of those atoms' line-ups. That span is between single sites of a thin, relaxed slab, and isn't the mean's error. In 173 test designs the innermost atoms alone moved the mean by at most about 0.25 eV.", "bulk_HSE06_and_r2SCAN_edges_seconds_on_16_CPUs": 8, "crystals": ["LiNbO₃ is indexed in R3c, with a = 5.114 Å, c = 13.845 Å, as DFT relaxed it. It started from the Crystallography Open Database's entry 2101175, which PET-MAD relaxed first."], "structure_relaxed_by_PET_MAD": {"cell_angstrom": [[-6.98, 5.455, 0.0], [-8.01, -5.455, 0.0], [0.0, 0.0, 28.753]], "elements": ["O", "O", "O", "O", "O", "O", "Li", "Li", "Li", "Li", "Nb", "Nb", "Nb", "Nb", "O", "O", "O", "O", "O", "O", "O", "O", "O", "O", "O", "O", "Li", "Li", "Li", "Li", "Nb", "Nb", "Nb", "Nb", "O", "O", "O", "O", "O", "O", "O", "O", "O", "O", "O", "O", "Li", "Li", "Li", "Li", "Nb", "Nb", "Nb", "Nb", "O", "O", "O", "O", "O", "O", "O", "O", "O", "O", "O", "O", "Li", "Li", "Li", "Li", "Nb", "Nb", "Nb", "Nb", "O", "O", "O", "O", "O", "O", "Ti", "Ti", "Ti", "Ti", "Ti", "Ti", "Ti", "Ti", "Ti", "N", "N", "N", "N", "N", "N", "N", "N", "N", "Ti", "Ti", "Ti", "Ti", "Ti", "Ti", "Ti", "Ti", "Ti", "N", "N", "N", "N", "N", "N", "N", "N", "N", "Ti", "Ti", "Ti", "Ti", "Ti", "Ti", "Ti", "Ti", "Ti", "N", "N", "N", "N", "N", "N", "N", "N", "N", "Ti", "Ti", "Ti", "Ti", "Ti", "Ti", "Ti", "Ti", "Ti", "N", "N", "N", "N", "N", "N", "N", "N", "N"], "positions_angstrom": [[-4.633, 1.416, 5.5], [-12.128, 1.416, 5.5], [-9.131, -0.36, 5.59], [-1.636, -0.36, 5.59], [-6.816, 3.083, 5.725], [-7.332, -2.372, 5.725], [-7.357, 0.466, 6.167], [-7.872, -4.988, 6.167], [-3.502, 0.106, 6.216], [-10.997, 0.106, 6.216], [-9.098, -1.906, 6.498], [-8.583, 3.549, 6.498], [-5.017, 2.871, 6.416], [-5.532, -2.584, 6.416], [-11.084, -1.994, 6.51], [-3.589, -1.994, 6.51], [-13.32, -0.501, 7.259], [-5.825, -0.501, 7.259], [-8.891, -3.874, 7.388], [-8.376, 1.581, 7.388], [-8.597, -1.205, 8.132], [-8.082, 4.25, 8.132], [-5.418, 2.232, 8.112], [-5.934, -3.222, 8.112], [-3.365, 0.577, 8.302], [-10.86, 0.577, 8.302], [-3.597, 2.664, 9.195], [-4.112, -2.791, 9.195], [-7.146, 2.773, 9.07], [-7.661, -2.682, 9.07], [-5.379, 0.254, 8.887], [-12.874, 0.254, 8.887], [-1.577, 0.672, 8.903], [-9.072, 0.672, 8.903], [-7.087, 0.601, 9.646], [-7.602, -4.854, 9.646], [-9.742, -3.182, 9.888], [-9.227, 2.273, 9.888], [-12.328, -1.161, 9.973], [-4.833, -1.161, 9.973], [-4.603, 1.527, 10.615], [-12.107, 1.589, 10.564], [-9.487, -0.482, 10.655], [-1.98, -0.404, 10.701], [-6.82, 3.286, 11.027], [-7.338, -2.115, 10.951], [-7.271, 0.074, 11.458], [-14.98, 0.154, 11.444], [-3.87, -0.095, 11.369], [-11.257, -0.037, 11.22], [-9.314, -2.129, 11.546], [-8.767, 3.428, 11.598], [-5.03, 2.957, 11.698], [-5.549, -2.386, 11.582], [-11.13, -2.167, 12.226], [-3.591, -2.104, 12.207], [-13.414, -0.518, 12.422], [-5.619, -0.422, 12.578], [-9.009, -4.001, 12.581], [-8.187, 1.572, 12.496], [-8.626, -1.255, 13.168], [-8.281, 4.252, 13.372], [-5.381, 2.188, 13.426], [-6.099, -3.166, 13.206], [-3.322, 0.489, 14.642], [-10.897, 0.575, 12.985], [-11.454, -2.538, 14.328], [-10.188, 3.546, 14.273], [-7.183, 2.735, 13.926], [-7.466, -2.24, 14.459], [-5.378, 0.113, 14.374], [-12.714, 0.422, 13.793], [-1.335, 0.816, 14.299], [-9.138, 0.554, 13.693], [-7.287, 0.255, 14.818], [-7.408, -4.709, 14.864], [-9.557, -2.874, 14.907], [-9.595, 1.83, 14.964], [-11.97, -0.809, 14.961], [-5.073, -1.63, 14.906], [-3.319, 0.496, 16.955], [-5.637, 2.372, 17.111], [-7.533, -0.053, 16.916], [-9.444, -2.516, 16.89], [-7.974, 4.101, 17.12], [-9.855, 1.731, 16.932], [-11.76, -0.711, 16.935], [-5.214, -1.947, 16.903], [-14.106, 1.062, 16.946], [-10.063, 3.844, 16.933], [-5.407, 0.265, 16.827], [-7.329, -2.225, 16.821], [-1.237, 0.736, 16.86], [-7.716, 2.062, 16.964], [-9.636, -0.408, 16.868], [-3.554, 2.619, 16.926], [-11.992, 1.415, 16.868], [-5.89, 4.41, 16.984], [-1.222, 0.827, 19.026], [-3.501, 2.627, 19.042], [-5.427, 0.182, 19.012], [-7.327, -2.22, 18.99], [-5.842, 4.474, 19.076], [-7.771, 1.982, 19.069], [-9.637, -0.416, 19.016], [-10.122, 3.832, 19.044], [-11.988, 1.424, 19.017], [-3.322, 0.501, 19.013], [-5.638, 2.324, 19.053], [-7.534, -0.109, 18.999], [-9.426, -2.526, 18.994], [-7.979, 4.135, 19.057], [-9.871, 1.709, 19.02], [-11.752, -0.703, 19.022], [-5.224, -1.924, 18.996], [-14.094, 1.114, 19.012], [-3.318, 0.505, 21.14], [-5.645, 2.323, 21.14], [-7.54, -0.101, 21.14], [-9.434, -2.525, 21.14], [-7.972, 4.141, 21.14], [-9.866, 1.717, 21.14], [-11.761, -0.707, 21.14], [-5.213, -1.919, 21.14], [-14.087, 1.111, 21.14], [-10.082, 3.838, 21.141], [-5.429, 0.202, 21.141], [-7.324, -2.222, 21.141], [-1.208, 0.808, 21.141], [-7.756, 2.02, 21.141], [-9.65, -0.404, 21.141], [-3.534, 2.626, 21.141], [-11.977, 1.414, 21.141], [-5.861, 4.444, 21.141], [-1.208, 0.808, 23.253], [-3.535, 2.626, 23.253], [-5.429, 0.202, 23.253], [-7.324, -2.222, 23.253], [-5.861, 4.444, 23.253], [-7.756, 2.02, 23.253], [-9.65, -0.404, 23.253], [-10.082, 3.838, 23.253], [-11.977, 1.414, 23.253], [-3.318, 0.505, 23.253], [-5.645, 2.323, 23.253], [-7.54, -0.101, 23.253], [-9.434, -2.525, 23.253], [-7.972, 4.141, 23.253], [-9.866, 1.717, 23.253], [-11.761, -0.707, 23.253], [-5.213, -1.919, 23.253], [-14.087, 1.111, 23.253]]}, "structure_relaxed_by_DFT": {"cell_angstrom": [[-6.98, 5.455, 0.0], [-8.01, -5.455, 0.0], [0.0, 0.0, 28.753]], "elements": ["O", "O", "O", "O", "O", "O", "Li", "Li", "Li", "Li", "Nb", "Nb", "Nb", "Nb", "O", "O", "O", "O", "O", "O", "O", "O", "O", "O", "O", "O", "Li", "Li", "Li", "Li", "Nb", "Nb", "Nb", "Nb", "O", "O", "O", "O", "O", "O", "O", "O", "O", "O", "O", "O", "Li", "Li", "Li", "Li", "Nb", "Nb", "Nb", "Nb", "O", "O", "O", "O", "O", "O", "O", "O", "O", "O", "O", "O", "Li", "Li", "Li", "Li", "Nb", "Nb", "Nb", "Nb", "O", "O", "O", "O", "O", "O", "Ti", "Ti", "Ti", "Ti", "Ti", "Ti", "Ti", "Ti", "Ti", "N", "N", "N", "N", "N", "N", "N", "N", "N", "Ti", "Ti", "Ti", "Ti", "Ti", "Ti", "Ti", "Ti", "Ti", "N", "N", "N", "N", "N", "N", "N", "N", "N", "Ti", "Ti", "Ti", "Ti", "Ti", "Ti", "Ti", "Ti", "Ti", "N", "N", "N", "N", "N", "N", "N", "N", "N", "Ti", "Ti", "Ti", "Ti", "Ti", "Ti", "Ti", "Ti", "Ti", "N", "N", "N", "N", "N", "N", "N", "N", "N"], "positions_angstrom": [[-4.633, 1.416, 5.5], [-12.128, 1.416, 5.5], [-9.131, -0.36, 5.59], [-1.636, -0.36, 5.59], [-6.816, 3.083, 5.725], [-7.332, -2.372, 5.725], [-7.357, 0.466, 6.167], [-7.872, -4.988, 6.167], [-3.502, 0.106, 6.216], [-10.997, 0.106, 6.216], [-9.098, -1.906, 6.498], [-8.583, 3.549, 6.498], [-5.017, 2.871, 6.416], [-5.532, -2.584, 6.416], [-11.084, -1.994, 6.51], [-3.589, -1.994, 6.51], [-13.32, -0.501, 7.259], [-5.825, -0.501, 7.259], [-8.891, -3.874, 7.388], [-8.376, 1.581, 7.388], [-8.597, -1.205, 8.132], [-8.082, 4.25, 8.132], [-5.418, 2.232, 8.112], [-5.934, -3.222, 8.112], [-3.365, 0.577, 8.302], [-10.86, 0.577, 8.302], [-3.597, 2.664, 9.195], [-4.112, -2.791, 9.195], [-7.146, 2.773, 9.07], [-7.661, -2.682, 9.07], [-5.379, 0.254, 8.887], [-12.874, 0.254, 8.887], [-1.577, 0.672, 8.903], [-9.072, 0.672, 8.903], [-7.087, 0.601, 9.646], [-7.602, -4.854, 9.646], [-9.742, -3.182, 9.888], [-9.227, 2.273, 9.888], [-12.328, -1.161, 9.973], [-4.833, -1.161, 9.973], [-4.603, 1.523, 10.562], [-12.11, 1.613, 10.526], [-9.425, -0.489, 10.582], [-1.975, -0.376, 10.65], [-6.82, 3.279, 10.941], [-7.356, -2.152, 10.913], [-7.388, -0.027, 11.432], [-15.014, 0.262, 11.51], [-3.92, -0.044, 11.476], [-11.156, 0.02, 11.132], [-9.333, -2.271, 11.634], [-8.764, 3.467, 11.602], [-5.082, 2.937, 11.666], [-5.596, -2.323, 11.584], [-11.172, -2.157, 12.198], [-3.561, -2.105, 12.179], [-13.466, -0.555, 12.404], [-5.653, -0.498, 12.559], [-8.997, -3.897, 12.586], [-8.187, 1.62, 12.46], [-8.6, -1.184, 13.077], [-8.247, 4.313, 13.302], [-5.438, 2.144, 13.348], [-6.07, -3.223, 13.142], [-3.374, 0.507, 14.499], [-10.895, 0.561, 12.937], [-11.402, -2.597, 14.203], [-10.277, 3.565, 14.172], [-7.188, 2.795, 13.971], [-7.537, -2.375, 14.275], [-5.398, 0.173, 14.502], [-12.69, 0.384, 13.73], [-1.346, 0.693, 14.576], [-9.12, 0.594, 13.643], [-7.405, 0.277, 14.779], [-7.312, -4.626, 14.811], [-9.558, -2.809, 14.85], [-9.658, 1.881, 14.891], [-11.958, -0.872, 14.888], [-5.101, -1.688, 14.839], [-3.346, 0.505, 16.728], [-5.646, 2.398, 16.92], [-7.628, -0.064, 16.792], [-9.466, -2.525, 16.717], [-8.016, 4.097, 16.902], [-9.917, 1.747, 16.817], [-11.754, -0.709, 16.826], [-5.239, -1.892, 16.738], [-14.047, 1.097, 16.826], [-10.1, 3.858, 16.857], [-5.466, 0.257, 16.711], [-7.352, -2.209, 16.769], [-1.232, 0.771, 16.741], [-7.754, 2.077, 16.87], [-9.667, -0.393, 16.796], [-3.574, 2.622, 16.852], [-12.01, 1.419, 16.796], [-5.901, 4.423, 16.885], [-1.255, 0.823, 18.818], [-3.533, 2.627, 18.943], [-5.442, 0.202, 18.815], [-7.354, -2.209, 18.903], [-5.882, 4.474, 18.941], [-7.787, 2.016, 18.937], [-9.666, -0.402, 18.924], [-10.128, 3.86, 18.94], [-12.004, 1.44, 18.923], [-3.348, 0.515, 18.874], [-5.663, 2.33, 18.899], [-7.561, -0.09, 18.875], [-9.454, -2.51, 18.884], [-8.003, 4.161, 18.9], [-9.895, 1.729, 18.9], [-11.781, -0.695, 18.904], [-5.246, -1.917, 18.888], [-14.115, 1.126, 18.887], [-3.344, 0.517, 21.014], [-5.67, 2.335, 21.014], [-7.565, -0.089, 21.014], [-9.46, -2.513, 21.014], [-7.997, 4.154, 21.014], [-9.892, 1.729, 21.014], [-11.786, -0.695, 21.014], [-5.238, -1.907, 21.014], [-14.113, 1.123, 21.014], [-10.108, 3.85, 21.014], [-5.454, 0.214, 21.014], [-7.349, -2.21, 21.014], [-1.233, 0.82, 21.014], [-7.781, 2.032, 21.014], [-9.676, -0.392, 21.014], [-3.56, 2.638, 21.014], [-12.002, 1.426, 21.014], [-5.887, 4.456, 21.014], [-1.233, 0.82, 23.127], [-3.56, 2.638, 23.127], [-5.454, 0.214, 23.127], [-7.349, -2.21, 23.127], [-5.887, 4.456, 23.127], [-7.781, 2.032, 23.127], [-9.676, -0.392, 23.127], [-10.108, 3.85, 23.127], [-12.002, 1.426, 23.127], [-3.344, 0.517, 23.127], [-5.67, 2.335, 23.127], [-7.565, -0.089, 23.127], [-9.46, -2.513, 23.127], [-7.997, 4.154, 23.127], [-9.892, 1.729, 23.127], [-11.786, -0.695, 23.127], [-5.238, -1.907, 23.127], [-14.113, 1.123, 23.127]]}, "run_times": ["search of a film's placings with PET-MAD (152 atoms): 220 s on 16 vCPUs (AMD EPYC).", "r²SCAN+rVV10 relaxation of a slab, 6 runs (72 to 152 atoms): 44 to 1,119 s each on 16 vCPUs (AMD EPYC, Intel Xeon).", "r²SCAN+rVV10 levels of a slab (152 atoms): 64 s on 16 vCPUs (AMD EPYC)."]}